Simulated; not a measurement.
{"formula": "Mn4OF6", "space_group": "P6_3mc", "property": "magnetic ordering temperature, exchange couplings and magnons", "method": {"name": "r²SCAN+U (U = 1.7 eV on Mn) fit to collinear orders' energies, with a classical Monte Carlo", "program": "The DFT code and UppASD 6.0.2", "known_error": "On oxides and fluorides with a U it was mostly too low, and came within a quarter of the measured ordering temperature for 7 of 9 in our first test but only 1 of 11 in a second, where it gave 0.1 to 2 times the measured one, and it was far too high for a ferromagnetic iodide."}, "notes": ["These values belong to the calculated collinear order, which may well not be the real one, and another order would have others.", "The couplings are from the energies of collinear orders, with the relaxed crystal held. 12 runs were made, in cells of up to 44 atoms. The k-meshes have 24 to 64 points. The order's distortion, which is averaged out of the structure, is left out of these runs too. It lowers the calculated order, so the model can understate that order's stability and its ordering temperature.", "The model leaves out anisotropy, which can hold a collinear order against a small gain.", "The Curie–Weiss temperature is much rougher than an ordering temperature, and can have the wrong sign where couplings compete.", "A coupling's neighbours are the number of such pairs that an atom of its first site has, on average.", "With the same couplings, quantum spins S would have mean-field and Curie–Weiss temperatures (S + 1)/S times as large as these classical ones.", "With a U the couplings and magnons may still be too strong. Classical spins order too low, which can hide that in the temperature.", "An element's sites are numbered as they come in the structure.", "The remaining notes are on the crystal's structure and ground state.", "In our tests on five chlorides and bromides, the gap in r²SCAN with a U was up to 1.5 eV too narrow. We have tested no fluoride, whose gap may be several eV too narrow.", "r²SCAN+U can choose the wrong magnetic order, or give one to a crystal that really has none."], "caution": "Some of these results are doubtful; see the notes after them.", "values": {"neel_temperature_K": null, "mean_field_temperature_K": null, "curie_weiss_temperature_K": -160, "model_keeps_the_order": false, "magnon_bandwidth_meV": null, "mean_spins_with_what_they_induce_μB": {"Mn1": 5.0, "Mn2": 5.0}, "chief_couplings": [{"pair": "Mn1–Mn2", "distance_Å": 3.25, "neighbours": 3, "spins": "67% opposed", "J_meV": -14.0}, {"pair": "Mn1–Mn2", "distance_Å": 3.44, "neighbours": 3, "spins": "67% opposed", "J_meV": 0.37}, {"pair": "Mn1–Mn2", "distance_Å": 3.67, "neighbours": 6, "spins": "33% opposed", "J_meV": 0.44}, {"pair": "Mn2–Mn2", "distance_Å": 3.28, "neighbours": 2, "spins": "67% opposed", "J_meV": -8.4}, {"pair": "Mn2–Mn2", "distance_Å": 3.62, "neighbours": 4, "spins": "33% opposed", "J_meV": -0.5}, {"pair": "Mn2–Mn2", "distance_Å": 4.04, "neighbours": 2, "spins": "67% opposed", "J_meV": -2.0}, {"pair": "Mn2–Mn2", "distance_Å": 4.88, "neighbours": 4, "spins": "opposed", "J_meV": -1.7}]}, "structure": {"cell": {"a": 7.32, "c": 5.52}, "sites": [["Mn", "2b", "1/3", "2/3", 0], ["Mn", "6c", 0.1842, 0.8158, 0.4785], ["O", "2b", "1/3", "2/3", 0.3526], ["F", "6c", 0.1295, 0.8705, 0.0861], ["F", "6c", 0.4591, 0.5409, 0.7552]], "relaxed_in": "r²SCAN+U (U = 1.7 eV on Mn)", "starting_structure": "a calculated one from the Alexandria database"}, "ground_state": {"method": "r²SCAN+U", "program": "dft", "energy_above_hull_meV_per_atom": 53, "magnetic_order": "antiferromagnetic"}, "notes_on_the_results": {"notes": ["They are fitted to E = −Σ J e·e over pairs of unit vectors, so a positive J favours parallel spins. There are 7 couplings, out to 4.9 Å, which take in those of longer bonds. The fit misses the energies by 0.04 meV per spin, where those energies span 29 meV per spin.", "All of one atom's couplings add up to: Mn1 +14.5, Mn2 +17.8 meV. In such a sum each counts as positive where it favours this order. In the model, parallel spins lie 29 meV per spin above this order, with the structure held.", "Cooled in UppASD, the model ends in a spiral or canted state, 0.66 meV per spin below this order. That gain is 7.3% of the cooled state's energy. In that state the Mn1–Mn2 pairs at 3.25 Å that are parallel in this order have a mean cosine of −0.54, and the Mn2–Mn2 pairs at 3.28 Å that are opposed in this order have a mean cosine of −0.03.", "In a classical Monte Carlo (UppASD) the cooled state orders at 17 K, against 78 K in mean field. Since that state isn't the collinear order that was calculated, neither of its temperatures is given as a value.", "The remaining notes are on the crystal's structure and ground state.", "Another structure of this formula, one from the Materials Project in space group P4_2/nmc, lies 49 meV per atom below the crystal.", "In its magnetic order, a distortion strains the crystal by up to 0.3% and shifts atoms by up to 0.01 Å, which is averaged out in the structure that is given."]}, "run_times": {"this_property": ["r²SCAN+U single point, 6 runs (spin-polarised): from 12 s (22 atoms, 4×4×4 k-mesh) to 30 s (44 atoms, 24 k-points) on 16 vCPUs, summing to 2.0 min.", "r²SCAN+U single point, 6 runs (22 atoms, 4×4×4 k-mesh, spin-polarised): 31 to 51 s each on 4 vCPUs (Intel Xeon), summing to 3.9 min.", "UppASD, classical Heisenberg Monte Carlo temperature scan with the model's ground state (8 spins and 60 couplings per cell, supercells of some thousands of spins): 32 s on 16 vCPUs (AMD EPYC).", "Together these used 57 vCPU-minutes."]}}